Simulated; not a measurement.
{"formula": "BaMg4Ge3", "space_group": "P4/mmm", "property": "Bader charges", "method": {"name": "r²SCAN, with Bader's analysis of the density", "program": "our DFT code", "known_error": "In our tests on over 100 crystals, our DFT code's and VASP's mean charges of an element differed by 0.01 e in the median, and by about 0.3 e at most, in perchlorates, where our DFT code's match a calculation with all the electrons."}, "notes": ["Sites are numbered by element in the order of the structure's list, and are given only where an element's atoms differ by 0.05 e or more.", "A Bader charge is not an oxidation state: in a salt it's usually smaller, and in an alloy it also counts how the atoms share the space.", "Our own script averages the atoms' charges, and gives any maximum of the density on a bond between two like atoms of a non-metal or metalloid to those atoms.", "Electrons between the atoms, as in an electride, count as an atom's unless the density has a maximum there."], "structure": {"cell": {"a": 4.631, "c": 8.736}, "sites": [["Ba", "1a", 0, 0, 0], ["Mg", "4i", 0, 0.5, 0.3192], ["Ge", "1b", 0, 0, 0.5], ["Ge", "2h", 0.5, 0.5, 0.1483]], "relaxed_in": "r²SCAN", "starting_structure": "a measured one from the Crystallography Open Database"}, "values": {"mean_charges_e": {"Ba": 1.21, "Mg": 1.51, "Ge": -2.42}, "charges_of_unlike_sites_e": {"Ge1": -3.03, "Ge2": -2.12}, "mean_basin_volumes_Å3": {"Ba": 27.4, "Mg": 7.6, "Ge": 43.2}}, "ground_state": {"method": "r²SCAN", "program": "our DFT code", "energy_above_hull_meV_per_atom": 0, "magnetic_order": "none"}, "run_times": {"this_property": ["Our DFT code, r²SCAN single point with Bader charges (8 atoms, 486 k-points): 8 s on 4 vCPUs (AMD EPYC)."]}}